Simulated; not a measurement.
{"formula": "MgMnIn2Br6", "space_group": "P-1", "property": "Bader charges", "method": {"name": "r²SCAN+U+rVV10 (U = 1.7 eV on Mn), with Bader's analysis of the density", "program": "our DFT code", "known_error": "In our tests on over 100 crystals, our DFT code's and VASP's mean charges of an element differed by 0.01 e in the median, and by about 0.3 e at most, in perchlorates, where our DFT code's match a calculation with all the electrons."}, "notes": ["A Bader charge is not an oxidation state: in a salt it's usually smaller, and in an alloy it also counts how the atoms share the space.", "Our own script averages the atoms' charges, and gives any maximum of the density on a bond between two like atoms of a non-metal or metalloid to those atoms.", "The remaining notes are on the crystal's structure and ground state.", "In our tests on five chlorides and bromides, the gap in r²SCAN with a U was up to 1.5 eV too narrow.", "r²SCAN+U+rVV10 can choose the wrong magnetic order, or give one to a crystal that really has none."], "values": {"mean_charges_e": {"Mg": 1.72, "Mn": 1.38, "In": 0.77, "Br": -0.77}, "mean_basin_volumes_Å3": {"Mg": 5.9, "Mn": 12.0, "In": 30.9, "Br": 34.5}}, "structure": {"cell": {"a": 7.294, "b": 7.296, "c": 7.446, "alpha": 118.71, "beta": 119.43, "gamma": 90.41}, "sites": [["Mg", "1a", 0, 0, 0], ["Mn", "1e", 0.5, 0.5, 0], ["In", "2i", 0.2373, 0.7645, 0.5017], ["Br", "2i", 0.2257, 0.2255, 0.4982], ["Br", "2i", 0.2113, 0.3226, 0.0354], ["Br", "2i", 0.3057, 0.8073, 1.0005]], "relaxed_in": "r²SCAN+U+rVV10 (U = 1.7 eV on Mn)", "starting_structure": "a calculated one from the Alexandria database"}, "ground_state": {"method": "r²SCAN+U+rVV10", "program": "our DFT code", "energy_above_hull_meV_per_atom": 49, "magnetic_order": "antiferromagnetic"}, "run_times": {"this_property": ["Our DFT code, r²SCAN+U+rVV10 single point with Bader charges (20 atoms, 90 k-points, spin-polarised): 43 s on 16 vCPUs (AMD EPYC)."]}}